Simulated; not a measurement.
{"formula": "NiCr3S6", "space_group": "R-3", "property": "band gap", "method": {"name": "HSE06, without phonons or spin–orbit coupling", "program": "dft", "known_error": "In our tests HSE06 left no gap in two magnets that are measured to have one of about 1 eV or more."}, "notes": ["The calculation keeps the crystal's symmetry, so it could miss a gap that needs orbitals or charges to order, or atoms to pair.", "The remaining notes are on the crystal's structure and ground state.", "Without a U, r²SCAN can turn an insulating sulfide or selenide with moments into a metal, as r²SCAN did GaV₄S₈ in our tests, though most such metals had no gap in HSE06 either.", "r²SCAN can give a metal moments that are too large, or that the real one lacks, and can choose the wrong order."], "caution": "The crystal's structure or ground state is in some doubt; see the notes after the results.", "values": {"band_gap_eV": 0.0}, "structure": {"cell": {"a": 5.954, "c": 16.455}, "sites": [["Ni", "3a", 0, 0, 0], ["Cr", "3b", 0, 0, 0.5], ["Cr", "6c", 0, 0, 0.1757], ["S", "18f", 0.006, 0.3461, 0.7534]], "relaxed_in": "r²SCAN", "starting_structure": "a calculated one from the Alexandria database"}, "ground_state": {"method": "r²SCAN", "program": "dft", "energy_above_hull_meV_per_atom": 50, "band_gap_eV": 0.0, "magnetic_order": "ferrimagnetic"}, "notes_on_the_results": {"notes": ["It isn't counted as a half-metal in HSE06: the minority spin has a gap of 2.47 eV, but the Fermi level lies at or beyond its lower edge.", "The remaining notes are on the crystal's structure and ground state.", "The Ni ions lie on a symmetry axis and, by a rough count from the net moment, may have their d level partly filled, and no run started from a Jahn–Teller distortion that alternates from ion to ion. So r²SCAN could have missed a gap that needs such a distortion, or an order of the orbitals or charges."]}, "run_times": {"this_property": ["HSE06 single point with band energies, 2 runs (10 atoms, 98 k-points, bands at 11 k-points, spin-polarised): 56 to 58 s each on 16 vCPUs (AMD EPYC).", "PBEsol+U single point, 6 runs (10 atoms, 16 k-points, spin-polarised): 5 to 12 s each on 4 vCPUs (AMD EPYC), summing to 59 s.", "PBEsol+U search for the lowest filling of the orbitals (10 atoms, 16 k-points, spin-polarised, light settings): 5 s on 4 vCPUs (AMD EPYC).", "Together these used 35 vCPU-minutes."]}}